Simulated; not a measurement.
{"formula": "CsGeI3", "space_group": "R3m", "property": "relaxed structure and ground state", "method": {"name": "optB86b-vdW", "program": "VASP 6.6.1", "in_general": "The crystal is relaxed with density functional theory in VASP, a plane-wave PAW code, using optB86b-vdW, a nonlocal van der Waals functional, with spin. DFT starts from a learned potential's guess (PET-MAD or PET-OMat) where that lies near the starting structure, and from the starting structure too where the guess goes far. A few collinear magnetic orders are tried wherever a moment survives, and the relaxation keeps the starting symmetry unless such an order lowers it. All this is at 0 K, for perfectly ordered crystals, without zero-point energy, spin–orbit coupling or a Hubbard U. VASP gives the energies, forces and stresses, and our own optimiser moves the atoms and the cell, with the stress corrected for the finite cutoff.", "caveats": ["Spin–orbit coupling, which is left out, may narrow this gap. In our tests on 207 iodides, pooled over methods from PBE and r²SCAN to hybrids and G₀W₀, it took 0.2 eV off the gap in the median, and up to 0.5."]}, "structure": {"cell": {"a": 8.334, "c": 10.442}, "sites": [["Cs", "3a", 0, 0, 0], ["Ge", "3a", 0, 0, 0.4704], ["I", "9b", 0.1671, 0.8329, 0.335]], "relaxed_in": "optB86b-vdW", "starting_structure": "a measured one from the Crystallography Open Database", "before_relaxation": {"space_group": "R3m", "cell": {"a": 8.358, "c": 10.61}, "sites": [["Cs", "3a", 0, 0, 0], ["Ge", "3a", 0, 0, 0.4706], ["I", "9b", 0.1639, 0.8361, 0.3391]]}}, "values": {"volume_Å3_per_atom": 41.87, "density_g_per_cm3": 4.65, "formation_energy_eV_per_atom": -0.87, "band_gap_eV": 0.73, "least_direct_gap_eV": 0.75, "magnetic_order": "none"}, "measured": ["Measured at an unlisted temperature: a = 8.358 Å and c = 10.610 Å (Stoumpos et al., Journal of the American Chemical Society, 2015; COD 4123710). The relaxed volume is 2.1% smaller. In the measured cell, the relaxed fractional coordinates put every atom within 0.05 Å of its measured place."], "notes_on_the_results": {"notes": ["Relaxed CsGeI₃: space group R3m, 5 atoms in the primitive cell, 41.87 Å³ per atom, 4.65 g/cm³", "Neighbours: Cs has 12 I (6 at 4.17, 3 at 4.21 and 3 at 4.25 Å) [CsI₁₂ cuboctahedron]. Ge has 6 I (3 at 2.80 and 3 at 3.17 Å). I has 2 Ge at 2.80 and 3.17 Å (170° apart) and 4 Cs (2 at 4.17, 1 at 4.21 and 1 at 4.25 Å).", "DFT ends in this structure from a learned potential's guess, which lay near the starting structure.", "Formation energy: −0.870 eV per atom, from bcc Cs (space group Im-3m), Ge (space group Fd-3m) and solid I₂ (space group Cmce).", "Magnetism: no moments survive from a start with parallel spins.", "Band gap (optB86b-vdW): 0.73 eV, indirect, from the zone-boundary point k = (0, 0, 1.5) to a point near k = (0.02, 0.94, 0.5). At their nearest, the two edges' k-points lie 0.04 Å⁻¹ apart. The least direct gap is 0.75 eV, at the zone-boundary point k = (0, 0, 1.5). Spin–orbit coupling, which is left out, may narrow this gap. In our tests on 207 iodides, pooled over methods from PBE and r²SCAN to hybrids and G₀W₀, it took 0.2 eV off the gap in the median, and up to 0.5. Here k is in the reciprocal axes of the conventional cell."]}, "run_times": {"this_calculation": ["VASP, optB86b-vdW single point (5 atoms, 3×3×3 k-mesh, spin-polarised, light settings): 19 s on 16 vCPUs (AMD EPYC).", "The learned potential PET-OMat, finite-difference Hessian to precondition DFT's relaxation, 4 runs (5 atoms): 8 to 12 s each on 4 vCPUs (AMD EPYC), summing to 42 s.", "VASP, optB86b-vdW relaxation, 4 runs (5 atoms): from 39 s (108 k-points, 3 steps) to 2.8 min (32 k-points, 10 steps) on 16 vCPUs, summing to 8.1 min.", "VASP, optB86b-vdW single point with band energies, 4 runs (5 atoms, 54 k-points): from 26 s (bands at 19 k-points) to 58 s (bands at 96 k-points) on 16 vCPUs, summing to 2.5 min.", "Together these used 3.0 vCPU-hours."]}}